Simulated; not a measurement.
{"formula": "Cs5BiMo4O16", "space_group": "C2/c", "property": "point defect", "of": {"defect": "Cs on Bi's site"}, "method": {"name": "r²SCAN supercell at one k-point, searched from several starting structures in PBEsol, corrected for its size, and set against HSE06's band edges", "program": "VASP 6.6.1, with our DFT code for the band edges and the permittivity, and pydefect 0.10.1 for the correction"}, "notes": ["Charges from +4 to −2 were calculated, in a supercell of 104 atoms whose images lie 11.0 Å apart. There, at one mean-value k-point, away from Γ, VASP relaxed 21 defect structures with PBEsol, and then, with r²SCAN, the best at each charge that the defect held. A relaxation stops, often at its first step in the second functional, once it is predicted to gain under 4 meV more in the first or 8 meV in the second, and that gain is counted. One that runs out of steps may have up to 50 meV left. The size correction (after Kumagai and Oba) uses a static permittivity of 7.6 to 14.1 by axis.", "The band edges are HSE06's, by our DFT code, 4.9 eV apart. Aligned by the mean electrostatic potential, HSE06's valence-band top lies 0.55 eV below r²SCAN's, and its conduction-band bottom 0.30 eV above r²SCAN's, whose gap is 4.03 eV with the supercell's settings. These values leave out spin–orbit coupling, which narrows the ground state's gap by 0.45 eV. Unless it is said below, a deep level stays put while those edges move, so its depth changes by that edge's shift.", "The remaining notes are on the crystal's structure and ground state.", "With spin–orbit coupling a gap in r²SCAN is usually too narrow, so it needn't be nearer the real one than the gap without."], "caution": "Some of these results are doubtful; see the notes after them.", "structure": {"cell": {"a": 8.393, "b": 25.449, "c": 10.475, "beta": 109.98}, "sites": [["Cs", "4e", 0, 0.0606, 0.25], ["Cs", "8f", 0.1106, 0.4405, 0.9434], ["Cs", "8f", 0.121, 0.1879, 0.948], ["Bi", "4e", 0, 0.3043, 0.25], ["Mo", "8f", 0.2094, 0.3122, 0.6386], ["Mo", "8f", 0.2247, 0.0725, 0.6468], ["O", "8f", 0.0027, 0.0753, 0.5799], ["O", "8f", 0.0268, 0.31, 0.4829], ["O", "8f", 0.1084, 0.1792, 0.4024], ["O", "8f", 0.1918, 0.363, 0.7453], ["O", "8f", 0.1893, 0.3658, 0.2648], ["O", "8f", 0.1996, 0.4388, 0.4862], ["O", "8f", 0.2119, 0.4809, 0.2419], ["O", "8f", 0.2284, 0.2511, 0.727]], "relaxed_in": "r²SCAN", "starting_structure": "a calculated one from the Materials Project"}, "values": {"stable_charges": null, "transition_levels": null, "formation_energy_with_fermi_level_at_valence_band_top_eV": null, "formation_energy_with_fermi_level_in_mid_gap_eV": null}, "ground_state": {"method": "r²SCAN", "program": "our DFT code", "energy_above_hull_meV_per_atom": 0, "magnetic_order": "none"}, "notes_on_the_results": {"notes": ["The defect's levels aren't settled, since at a charge of +4 the whole cell rearranged. Started from the same rearrangement, the perfect supercell gains nothing that matters in PBEsol, so the rearrangement is the defect's own, and reaches too far for this cell.", "The study goes on without counting those runs of the defect, so none of the numbers below is settled. As the Fermi level rises through the gap, the defect's charge goes from +4 to +2, then 0, then −2. (+4/+2) lies 0.46 eV above the valence-band top and 4.41 eV below the conduction-band bottom. It takes more than one electron at once (negative U), and there the charge +3 lies 0.55 eV higher. (+2/0) lies 1.11 eV above the valence-band top and 3.75 eV below the conduction-band bottom. It takes more than one electron at once (negative U), and there the charge +1 lies 0.17 eV higher. (0/−2) isn't settled: at a charge of −1, the search for a trapped hole found only one that has at most a quarter of its orbital on any one atom, and whose depth this method can't give. Such a carrier can still be a small polaron that one atom shares with its neighbours. By r²SCAN or r²SCAN+rVV10, with the self-interaction taken out, most that we examined had over two thirds of their orbital on seven atoms. Whatever that state's energy, the charges 0 and −2 cross 1.31 eV above the valence-band top and 3.56 eV below the conduction-band bottom. The charge of 0 may not be stable at all, since the state at a charge of −1 may lie lower.", "At a charge of −2, it has 8 O at 2.95 to 3.24 Å, where Bi had 6 O at 2.20 to 2.62 Å, and 6 O atoms have moved 0.6 to 0.8 Å away from the defect's site. At a charge of 0, it has 10 O at 2.93 to 3.57 Å, where Bi had 6 O at 2.20 to 2.62 Å, and 6 O atoms have moved 0.6 to 0.9 Å off their sites. At a charge of +2, it has 10 O at 2.92 to 3.55 Å, where Bi had 7 O at 2.20 to 3.54 Å, and 5 O atoms have moved 0.7 to 0.9 Å off their sites. At a charge of +4, it has 10 O at 2.83 to 3.36 Å, where Bi had 6 O at 2.20 to 2.62 Å, and lies 0.5 Å off the site, and 6 O atoms have moved 0.9 to 1.1 Å off their sites, and two O have formed a bond of 1.49 Å.", "Formation energy, not settled: 0.60 eV with the Fermi level in mid-gap (−0.31 eV at the valence-band top and −4.27 eV at the conduction-band bottom), under the conditions of growth that favour the defect most, with chemical potentials, counted from the elements at 0 K, of −3.10 eV for Cs and −2.19 eV for Bi, in equilibrium with O₂ gas at 1000 K and 1 bar, solid Cs₂MoO₄ from the Materials Project and solid Cs₂Mo₂O₇. Under the conditions that favour it least, it costs 1.60 eV more. Where the energy is below zero, the defect would form until it had moved the Fermi level.", "At a charge of +2 the defect can capture an electron from the conduction-band bottom, which frees 3.59 eV. Its luminescence isn't settled, since its levels aren't, so these numbers are only for information. The atoms then move, by 4.3 amu^½ Å in mass-weighted distance, and give 0.77 eV to phonons, so the emission peaks at 2.82 eV. Of that relaxation, 0.06 eV is the correction for the cell's size, mostly for the ions' polarisation beyond it. The motion and its forces are only those within the cell. By the forces that set off that motion, the phonons' mean energy is 61 meV, and so the Huang–Rhys factor is 13. That makes the band 0.51 eV wide at half its height in the cold, and 0.56 eV at 300 K. The two states' parabolas cross 2.6 eV up, which is the classical barrier to capture without light. Any error in HSE06's gap passes into these energies. This capture is at the level (+2/+1), 1.28 eV above the valence-band top and 3.59 eV below the conduction-band bottom. That isn't among the levels above, since the state at a charge of +1 misses being stable by 0.17 eV where it comes nearest. In that state, with one unpaired electron and 82% of the atoms' spin on one Bi and six O, it has 10 O at 2.93 to 3.53 Å, where Bi had 6 O at 2.20 to 2.62 Å, and 5 O atoms have moved 0.7 to 0.9 Å off their sites.", "At a charge of +4 at least one starting structure didn't settle, or rearranged the whole cell, and is left out.", "These further numbers aren't settled. Another state at a charge of +4 isn't counted, since the whole cell rearranged. A state at a charge of −1 isn't counted, since a carrier might trap itself more deeply. If they are counted, then by r²SCAN's own states, at +4, +3, +2, +1, 0, −1 and −2, (+4/+2) lies 0.94 eV above the valence-band top, and the metastable (−1/−2) lies 1.30 eV above the valence-band top. At a charge of −1 the search for a trapped hole found one that is bound by 1.48 eV, but only 21% of it lies on its leading atom. The distortion that traps the hole costs 0.87 eV, so that its light would peak at 2.52 eV.", "This Cs has no valence electron left to give once the defect's charge is −2, so at 0, +2 and +4 the further holes are on the host's atoms. Only the nearest neighbours are listed, so longer bonds may be left out.", "The remaining notes are on the crystal's structure and ground state.", "The ground state's band edges weren't searched for again with spin–orbit coupling, so its gap with that may be too wide.", "Without spin–orbit coupling, a wide gap in r²SCAN of an oxide of Bi is typically within about 10% of the measured edge of absorption."], "on_the_method": {"known_error": "This sort of defect wasn't checked systematically, but donors' levels deeper than 0.1 eV were 0.4 eV from measured ones on average, and anion vacancies' 0.6 eV; formation energies were 0.5 eV off for Schottky and Frenkel pairs, nearly all in halides, and a like calculation of neutral oxygen vacancies was 0.8 eV off."}}, "run_times": {"this_property": ["Our DFT code, r²SCAN single point (52 atoms, 10 k-points): 12 s on 16 vCPUs (AMD EPYC).", "Our DFT code, HSE06 single point with band energies (52 atoms, 6 k-points, bands at 1 k-point): 6.3 min on 32 vCPUs (Intel Xeon).", "Our DFT code, r²SCAN single point with band energies (52 atoms, 20 k-points, bands at 4 k-points): 53 s on 16 vCPUs (Intel Xeon).", "Our DFT code, r²SCAN DFPT Γ-point phonons, permittivity and Born charges with their ground state (52 atoms, 10 k-points, further k-points of its own for the field's response): 4.5 min on 16 vCPUs (AMD EPYC).", "pydefect, finite-size charge corrections, 36 runs: 2 to 11 s each on 4 vCPUs, summing to 1.8 min.", "Its runs, timed or not, include those on the perfect crystal, and any on an element, but not those behind its hull of competing phases."]}}